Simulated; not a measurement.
{"formula": "Tl2NiO4", "space_group": "Ima2", "property": "orbital make-up of the electronic states", "method": {"name": "r²SCAN+U (U = 2.4 eV on Ni), with Löwdin's projections of the states", "program": "our DFT code", "known_error": "In our tests on eleven compounds of Cr to Ni, VASP's U, which acts on other orbitals than our DFT code's, gave the d states 1 to 9 points more of the valence edge, in one made the lowest empty state another band's, and moved the d states' centre up by up to 0.4 eV and the anion's p down by up to 0.6 in the five where those were compared, while another choice of orbitals often changes a share by 10 to 60% of itself."}, "notes": ["Our DFT code projects the states on free atoms' orbitals, made orthogonal by Löwdin's method, and our own script averages over energy, so counts and shares are approximate.", "A shell's centre is the mean energy of the middle 80% of its filled states, over all its element's atoms, and its marks are the means around their 10% and 90% points. Its count includes its share of the bonds, so a formally empty shell has one too.", "What a shell has below the lowest energy that is counted, as in the 2s bands of N, O and F, is left out, so its count can be short.", "Energies are from the valence-band top, and states are counted down to −12 eV, or −17 for Tl 6s. A shell may have gaps between its marks, so its centre is a mean and needn't be a level. Weight in a distant band can pull a mark far out, and the centre too.", "The U lowers the filled states of the shell that it acts on and raises the empty ones, so these figures depend on its size.", "The shares of the highest filled and the lowest empty state are means over any states that are degenerate with them. Those within 0.3 eV can differ, since a flatter band nearby can outweigh that state.", "These states are calculated without spin–orbit coupling, which would split Tl 6p.", "The remaining notes are on the crystal's structure and ground state.", "In our tests on oxides of divalent Mn or Ni, the gap in r²SCAN with a U was mostly too narrow, by up to 1.8 eV.", "r²SCAN+U can choose the wrong magnetic order, or give one to a crystal that really has none.", "With a U, an order of the d orbitals can distort a crystal far more than it really does."], "caution": "Some of these results are doubtful; see the notes after them.", "structure": {"cell": {"a": 6.456, "b": 9.203, "c": 6.565}, "sites": [["Tl", "4a", 0, 0, 0], ["Tl", "4b", 0.25, 0.2484, 0.2475], ["Ni", "4b", 0.25, 0.6232, 0.0019], ["O", "4b", 0.25, 0.0053, 0.7559], ["O", "4b", 0.25, 0.5011, 0.7455], ["O", "8c", 0.0025, 0.2484, 0.9947]], "relaxed_in": "r²SCAN+U (U = 2.4 eV on Ni)", "starting_structure": "a calculated one from the Open Quantum Materials Database"}, "values": {"filled_shells": {"Tl 6s": {"electrons_per_atom": 0.8, "centre_eV": -5.37, "lower_mark_eV": -6.2, "upper_mark_eV": -3.2}, "Tl 6p": {"electrons_per_atom": 0.7, "centre_eV": -3.3, "lower_mark_eV": -6.6, "upper_mark_eV": -1.3}, "Ni 3d": {"electrons_per_atom": 8.1, "centre_eV": -3.31, "lower_mark_eV": -5.3, "upper_mark_eV": -1.0}, "O 2p": {"electrons_per_atom": 5.0, "centre_eV": -2.42, "lower_mark_eV": -5.8, "upper_mark_eV": -0.5}}, "shares_within_0.3_eV_of_the_valence_band_top_percent": {"O 2p": 74, "Ni 3d": 20, "Tl 6p": 1, "the rest": 5}, "shares_within_0.3_eV_of_the_conduction_band_bottom_percent": {"Tl 6s": 32, "O 2p": 25, "Ni 3d": 2, "Tl 6p": 2, "the rest": 40}, "shares_of_the_highest_filled_state_percent": {"O 2p": 68, "Ni 3d": 27, "the rest": 4}, "shares_of_the_lowest_empty_state_percent": {"Tl 6s": 37, "O 2p": 16, "the rest": 47}}, "ground_state": {"method": "r²SCAN+U", "program": "our DFT code", "energy_above_hull_meV_per_atom": 172, "magnetic_order": "antiferromagnetic"}, "notes_on_the_results": {"notes": ["At the conduction-band bottom the band is so light that few k-points lie near it, so the shares within 0.3 eV of it may be off by 10 points.", "The rest of the states lies in shells that aren't named, such as most elements' outer s, or in no orbital, as between the atoms. At the conduction-band bottom it is so large that the named shells are a poor description. Most metals' empty p shells aren't projected on, so their neighbours' counts and shares take in part of that weight.", "The remaining notes are on the crystal's structure and ground state.", "The crystal's relaxation began in space group I4_1/amd with 14 atoms in the primitive cell, and didn't keep that symmetry.", "Another structure of this formula, one built by analogy with a form of NiGa₂O₄, in space group Imma, lies 133 meV per atom below the crystal.", "The electrons with a U may settle in several states, and this is the lowest that a search found in this cell.", "The ground state's band edges weren't searched for again with spin–orbit coupling, so its gap with that may be too wide."]}, "run_times": {"this_property": ["Our DFT code, r²SCAN+U single point with density of states (28 atoms, 100 k-points, 486-point k-mesh for the density of states, spin-polarised): 4.2 min on 16 vCPUs (Intel Xeon)."]}}